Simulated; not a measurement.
{"series": "Ions by the loss of Cl from HfFₙCl2, in the gas", "what_changes": "the number of F ligands, n", "about": "These values are gathered from the members' own records, and the series may have further members that aren't given here. A pair of members is compared in the methods that have both. The methods disagree on it if two put it in opposite orders, each by more than any stated margin, and it's otherwise too close to tell if one is within that margin. Signs are counted likewise. A percentage is null where the mean size is within the margin. Agreement between methods doesn't show that they're right.", "quantities": [{"quantity": "the threshold at 0 K of dissociative attachment, with the electron on what is lost, in eV", "methods_and_checks": ["A threshold is the least energy that an electron has to bring for the parts at rest, with no barrier or resonance calculated, and a negative one means that the step gives out energy. Single points in PySCF, in a triple-zeta basis with diffuse functions (quadruple zeta for CCSD(T)), on ωB97X-D3(BJ) structures, with a shared spin–orbit shift and, unless the value is vertical, zero-point energy. A member may never have been made. Each ion has the lowest form that any start reached. Other isomers weren't searched for, and may lie lower. Thresholds of attachment aren't checked against measurements."], "members": [{"member": "e⁻ + HfCl2 → HfCl + Cl⁻", "note": "In the reference determinant of CCSD(T), HfCl2 is a mixture of spins (⟨S²⟩ is 0.51, against 0.00 for a pure singlet), which makes CCSD(T) and B2GP-PLYP-D3(BJ) less sure. In the reference determinant of B2GP-PLYP-D3(BJ), HfCl is a mixture of spins (⟨S²⟩ is 0.90, against 0.75 for a pure doublet), which makes B2GP-PLYP-D3(BJ) less sure.", "ωB97M-V": 1.67, "PBE0-D3(BJ)": 1.73, "r²SCAN-D4": 1.83, "B2GP-PLYP-D3(BJ)": 1.73, "CCSD(T)": 1.63}, {"member": "e⁻ + HfFCl2 → HfFCl + Cl⁻", "note": "In the reference determinant of CCSD(T), HfFCl is a mixture of spins (⟨S²⟩ is 0.48, against 0.00 for a pure singlet), which makes CCSD(T) less sure.", "ωB97M-V": 1.5, "PBE0-D3(BJ)": 1.74, "r²SCAN-D4": 1.86, "B2GP-PLYP-D3(BJ)": 1.69, "CCSD(T)": 1.57}, {"member": "e⁻ + HfF2Cl2 → HfF2Cl + Cl⁻", "ωB97M-V": 1.71, "PBE0-D3(BJ)": 1.69, "r²SCAN-D4": 1.72, "B2GP-PLYP-D3(BJ)": 1.77, "CCSD(T)": 1.73}], "agreement": {"margin": 0.05, "all methods": {"on_each_member's_sign": {"agree": 3, "disagree": 0}, "on_each_pair's_order": {"agree": 0, "disagree": 2, "too_close_to_tell": 1}}, "PBE0-D3(BJ) against ωB97M-V": {"on_each_member's_sign": {"agree": 3, "disagree": 0}, "on_each_pair's_order": {"agree": 0, "disagree": 0, "too_close_to_tell": 3}, "mean_difference": 0.0933, "mean_absolute_difference_as_percent_of_the_mean_size": 6.6, "mean_absolute_difference_in_changes_between_members_as_percent_of_their_mean_size": 123.8}, "r²SCAN-D4 against ωB97M-V": {"on_each_member's_sign": {"agree": 3, "disagree": 0}, "on_each_pair's_order": {"agree": 0, "disagree": 1, "too_close_to_tell": 2}, "mean_difference": 0.177, "mean_absolute_difference_as_percent_of_the_mean_size": 10.9, "mean_absolute_difference_in_changes_between_members_as_percent_of_their_mean_size": 166.7}, "B2GP-PLYP-D3(BJ) against ωB97M-V": {"on_each_member's_sign": {"agree": 3, "disagree": 0}, "on_each_pair's_order": {"agree": 1, "disagree": 0, "too_close_to_tell": 2}, "mean_difference": 0.103, "mean_absolute_difference_as_percent_of_the_mean_size": 6.4, "mean_absolute_difference_in_changes_between_members_as_percent_of_their_mean_size": 61.9}, "CCSD(T) against ωB97M-V": {"on_each_member's_sign": {"agree": 3, "disagree": 0}, "on_each_pair's_order": {"agree": 2, "disagree": 0, "too_close_to_tell": 1}, "mean_difference": 0.0167, "mean_absolute_difference_as_percent_of_the_mean_size": 2.7, "mean_absolute_difference_in_changes_between_members_as_percent_of_their_mean_size": 52.4}}}, {"quantity": "the threshold at 0 K of dissociative ionisation, in eV", "methods_and_checks": ["A threshold is the least energy that an electron has to bring for the parts at rest, with no barrier or resonance calculated, and a negative one means that the step gives out energy. Single points in PySCF, in a triple-zeta basis with diffuse functions (quadruple zeta for CCSD(T)), on ωB97X-D3(BJ) structures, with a shared spin–orbit shift and, unless the value is vertical, zero-point energy. A member may never have been made. Each ion has the lowest form that any start reached. Other isomers weren't searched for, and may lie lower. The check that follows covers only the members that are marked as within it. On 16 measured thresholds of dissociative ionisation (of halomethanes, three hydrides and three carbonyls), ωB97M-V is off by a mean of 0.25 eV (2.1%), which passes the limit of 3% that was set beforehand, as do its trends."], "members": [{"member": "e⁻ + HfCl2 → HfCl⁺ + Cl + 2 e⁻", "note": "In the reference determinant of CCSD(T), HfCl2 is a mixture of spins (⟨S²⟩ is 0.51, against 0.00 for a pure singlet), which makes CCSD(T) and B2GP-PLYP-D3(BJ) less sure. In ωB97M-V, HfCl⁺ is a mixture of spins (⟨S²⟩ is 0.39, against 0.00 for a pure singlet), and no energy is corrected for that.", "ωB97M-V": 12.24, "PBE0-D3(BJ)": 12.17, "r²SCAN-D4": 12.23, "B2GP-PLYP-D3(BJ)": 12.21, "CCSD(T)": 12.23}, {"member": "e⁻ + HfFCl2 → HfFCl⁺ + Cl + 2 e⁻", "ωB97M-V": 12.75, "PBE0-D3(BJ)": 12.7, "r²SCAN-D4": 12.81, "B2GP-PLYP-D3(BJ)": 12.74, "CCSD(T)": 12.75}, {"member": "e⁻ + HfF2Cl2 → HfF2Cl⁺ + Cl + 2 e⁻", "ωB97M-V": 13.22, "PBE0-D3(BJ)": 13.17, "r²SCAN-D4": 13.25, "B2GP-PLYP-D3(BJ)": 13.24, "CCSD(T)": 13.22}], "agreement": {"margin": 0.05, "all methods": {"on_each_member's_sign": {"agree": 3, "disagree": 0}, "on_each_pair's_order": {"agree": 3, "disagree": 0}}, "PBE0-D3(BJ) against ωB97M-V": {"on_each_member's_sign": {"agree": 3, "disagree": 0}, "on_each_pair's_order": {"agree": 3, "disagree": 0}, "mean_difference": -0.0567, "mean_absolute_difference_as_percent_of_the_mean_size": 0.4, "mean_absolute_difference_in_changes_between_members_as_percent_of_their_mean_size": 2.0}, "r²SCAN-D4 against ωB97M-V": {"on_each_member's_sign": {"agree": 3, "disagree": 0}, "on_each_pair's_order": {"agree": 3, "disagree": 0}, "mean_difference": 0.0267, "mean_absolute_difference_as_percent_of_the_mean_size": 0.3, "mean_absolute_difference_in_changes_between_members_as_percent_of_their_mean_size": 7.1}, "B2GP-PLYP-D3(BJ) against ωB97M-V": {"on_each_member's_sign": {"agree": 3, "disagree": 0}, "on_each_pair's_order": {"agree": 3, "disagree": 0}, "mean_difference": -0.00667, "mean_absolute_difference_as_percent_of_the_mean_size": 0.2, "mean_absolute_difference_in_changes_between_members_as_percent_of_their_mean_size": 5.1}, "CCSD(T) against ωB97M-V": {"on_each_member's_sign": {"agree": 3, "disagree": 0}, "on_each_pair's_order": {"agree": 3, "disagree": 0}, "mean_difference": -0.00333, "mean_absolute_difference_as_percent_of_the_mean_size": 0.0, "mean_absolute_difference_in_changes_between_members_as_percent_of_their_mean_size": 1.0}}}, {"quantity": "the threshold at 0 K of dissociative attachment, with the electron on what remains, in eV", "methods_and_checks": ["A threshold is the least energy that an electron has to bring for the parts at rest, with no barrier or resonance calculated, and a negative one means that the step gives out energy. Single points in PySCF, in a triple-zeta basis with diffuse functions (quadruple zeta for CCSD(T)), on ωB97X-D3(BJ) structures, with a shared spin–orbit shift and, unless the value is vertical, zero-point energy. A member may never have been made. Each ion has the lowest form that any start reached. Other isomers weren't searched for, and may lie lower. Thresholds of attachment aren't checked against measurements."], "members": [{"member": "e⁻ + HfCl2 → HfCl⁻ + Cl", "note": "In the reference determinant of CCSD(T), HfCl2 is a mixture of spins (⟨S²⟩ is 0.51, against 0.00 for a pure singlet), which makes CCSD(T) and B2GP-PLYP-D3(BJ) less sure.", "ωB97M-V": 4.93, "PBE0-D3(BJ)": 4.74, "r²SCAN-D4": 4.8, "B2GP-PLYP-D3(BJ)": 4.88, "CCSD(T)": 4.78}, {"member": "e⁻ + HfFCl2 → HfFCl⁻ + Cl", "ωB97M-V": 3.98, "PBE0-D3(BJ)": 4.13, "r²SCAN-D4": 4.34, "B2GP-PLYP-D3(BJ)": 4.05, "CCSD(T)": 3.93}, {"member": "e⁻ + HfF2Cl2 → HfF2Cl⁻ + Cl", "ωB97M-V": 4.0, "PBE0-D3(BJ)": 4.05, "r²SCAN-D4": 4.22, "B2GP-PLYP-D3(BJ)": 4.0, "CCSD(T)": 3.87}], "agreement": {"margin": 0.05, "all methods": {"on_each_member's_sign": {"agree": 3, "disagree": 0}, "on_each_pair's_order": {"agree": 2, "disagree": 0, "too_close_to_tell": 1}}, "PBE0-D3(BJ) against ωB97M-V": {"on_each_member's_sign": {"agree": 3, "disagree": 0}, "on_each_pair's_order": {"agree": 2, "disagree": 0, "too_close_to_tell": 1}, "mean_difference": 0.00333, "mean_absolute_difference_as_percent_of_the_mean_size": 3.0, "mean_absolute_difference_in_changes_between_members_as_percent_of_their_mean_size": 35.8}, "r²SCAN-D4 against ωB97M-V": {"on_each_member's_sign": {"agree": 3, "disagree": 0}, "on_each_pair's_order": {"agree": 2, "disagree": 0, "too_close_to_tell": 1}, "mean_difference": 0.15, "mean_absolute_difference_as_percent_of_the_mean_size": 5.5, "mean_absolute_difference_in_changes_between_members_as_percent_of_their_mean_size": 51.6}, "B2GP-PLYP-D3(BJ) against ωB97M-V": {"on_each_member's_sign": {"agree": 3, "disagree": 0}, "on_each_pair's_order": {"agree": 2, "disagree": 0, "too_close_to_tell": 1}, "mean_difference": 0.00667, "mean_absolute_difference_as_percent_of_the_mean_size": 0.9, "mean_absolute_difference_in_changes_between_members_as_percent_of_their_mean_size": 12.6}, "CCSD(T) against ωB97M-V": {"on_each_member's_sign": {"agree": 3, "disagree": 0}, "on_each_pair's_order": {"agree": 2, "disagree": 0, "too_close_to_tell": 1}, "mean_difference": -0.11, "mean_absolute_difference_as_percent_of_the_mean_size": 2.6, "mean_absolute_difference_in_changes_between_members_as_percent_of_their_mean_size": 10.5}}}]}